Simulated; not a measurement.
{"formula": "BiScO3", "space_group": "C2/c", "property": "point defect", "of": {"defect": "O vacancy", "site": ["O", "8f", 0.1474, 0.0317, 0.8344]}, "method": {"name": "r²SCAN supercell at one k-point, searched from several starting structures in PBEsol, corrected for its size, and set against HSE06's band edges", "program": "VASP 6.6.1, with our DFT code for the band edges and the permittivity, and pydefect 0.10.1 for the correction", "known_error": "Seven anion vacancies' levels were 0.6 eV from measured ones on average; formation energies were 0.5 eV off for Schottky and Frenkel pairs, nearly all in halides, and a like calculation of neutral oxygen vacancies was 0.8 eV off."}, "notes": ["The band edges are HSE06's, by our DFT code, 3.9 eV apart. Aligned by the mean electrostatic potential, HSE06's valence-band top lies 0.48 eV below r²SCAN's, and its conduction-band bottom 0.19 eV above r²SCAN's, whose gap is 3.21 eV with the supercell's settings. These values leave out spin–orbit coupling, which narrows the ground state's gap by 0.28 eV. Unless it is said below, a deep level stays put while those edges move, so its depth changes by that edge's shift.", "Only the nearest neighbours are listed, so longer bonds may be left out.", "The remaining notes are on the crystal's structure and ground state.", "With spin–orbit coupling a gap in r²SCAN is usually too narrow, so it needn't be nearer the real one than the gap without."], "caution": "Some of these results are doubtful; see the notes after them.", "values": {"stable_charges": null, "transition_levels": null, "formation_energy_with_fermi_level_at_valence_band_top_eV": null, "formation_energy_with_fermi_level_in_mid_gap_eV": null}, "structure": {"cell": {"a": 9.889, "b": 5.834, "c": 10.063, "beta": 108.47}, "sites": [["Bi", "8f", 0.1354, 0.1826, 0.6337], ["Sc", "4c", 0.25, 0.25, 0], ["Sc", "4e", 0, 0.2479, 0.25], ["O", "8f", 0.0809, 0.182, 0.082], ["O", "8f", 0.1474, 0.0317, 0.8344], ["O", "8f", 0.1602, 0.4642, 0.3673]], "relaxed_in": "r²SCAN", "starting_structure": "a calculated one from the Materials Project"}, "ground_state": {"method": "r²SCAN", "program": "our DFT code", "energy_above_hull_meV_per_atom": 25, "magnetic_order": "none"}, "notes_on_the_results": {"notes": ["Charges from +2 to −4 were calculated, in a supercell of 60 atoms whose images lie 9.9 Å apart. There, at one mean-value k-point, away from Γ, VASP relaxed 18 defect structures with PBEsol, and then, with r²SCAN, the best at each charge that the defect held. A relaxation stops, often at its first step in the second functional, once it is predicted to gain under 4 meV more in the first or 8 meV in the second, and that gain is counted. One that runs out of steps may have up to 50 meV left. The size correction (after Kumagai and Oba) uses a static permittivity of 22 to 55 by axis. Of three sites it is on the one that is lowest at a charge of +2, by 0.49 and 0.72 eV in PBEsol. Its other charges were started only there, and on another site its levels may differ. Of the six sites that O has, only three were calculated.", "The defect's levels aren't settled, since at a charge of −4 the whole cell rearranged. Started from the same rearrangement, the perfect supercell gains nothing that matters in PBEsol, so the rearrangement is the defect's own, and reaches too far for this cell.", "The study goes on without counting those runs of the defect, so none of the numbers below is settled. As the Fermi level rises through the gap, the defect's charge goes from +2 to 0, then −2, then −4. (+2/0) lies 2.90 eV above the valence-band top and 0.99 eV below the conduction-band bottom. It takes more than one electron at once (negative U), and there the charge +1 lies 0.15 eV higher. (0/−2) lies 3.27 eV above the valence-band top and 0.62 eV below the conduction-band bottom. It takes more than one electron at once (negative U), and there the charge −1 lies 0.30 eV higher. (−2/−4) lies 3.58 eV above the valence-band top and 0.31 eV below the conduction-band bottom. It takes more than one electron at once (negative U), and there the charge −3 lies 0.19 eV higher.", "At a charge of +2, its 2 nearest Sc (at first 2.09 to 2.17 Å away) move about 0.2 Å outwards, and its nearest Bi (at first 2.17 Å away) moves about 0.45 Å outwards. At a charge of 0, its 2 nearest Sc (at first 2.09 to 2.17 Å away) move about 0.15 Å outwards, and its nearest Bi (at first 2.17 Å away) moves about 0.4 Å inwards. At a charge of −2, its 2 nearest Sc (at first 2.09 to 2.17 Å away) move about 0.2 Å outwards, and its nearest Bi (at first 2.17 Å away) moves about 0.55 Å inwards. At a charge of −4, one O atom nearby moves 1.0 Å, and then has 2 Sc at 2.06 Å and 1 Bi at 2.35 Å, while 2 other O atoms move 0.7 Å.", "Formation energy, not settled: 0.58 eV with the Fermi level in mid-gap (−3.31 eV at the valence-band top and 0.66 eV at the conduction-band bottom), under the conditions of growth that favour the defect most, with a chemical potential, counted from the element at 0 K, of −2.14 eV for O, in equilibrium with elemental Bi and solid Sc₂O₃ from the Materials Project. Under the conditions that favour it least, it costs 1.04 eV more. Where the energy is below zero, the defect would form until it had moved the Fermi level. These energies put the crystal 25 meV per atom above its competing phases of other formulas, which is within the functional's error, so it is taken as level with them, which narrows the chemical potentials' range or fixes them.", "At a charge of 0 the defect can capture a hole from the valence-band top, which frees 2.75 eV. Its luminescence isn't settled, since its levels aren't, so these numbers are only for information. The atoms then move, by 7.2 amu^½ Å in mass-weighted distance, and give 0.97 eV to phonons, so the emission peaks at 1.79 eV. Of that relaxation, 0.34 eV is the correction for the cell's size, mostly for the ions' polarisation beyond it. The motion and its forces are only those within the cell. By the forces that set off that motion, the phonons' mean energy is 37 meV, and so the Huang–Rhys factor is 26. That makes the band 0.44 eV wide at half its height in the cold, and 0.57 eV at 300 K. The two states' parabolas cross 0.83 eV up, which is the classical barrier to capture without light. Any error in HSE06's gap passes into these energies. This capture is at the level (+1/0), 2.75 eV above the valence-band top and 1.14 eV below the conduction-band bottom. That isn't among the levels above, since the state at a charge of +1 misses being stable by 0.15 eV where it comes nearest. In that state, with one unpaired electron and 55% of the atoms' spin on one Bi, its 2 nearest Sc (at first 2.09 to 2.17 Å away) move about 0.15 Å outwards, and its nearest Bi (at first 2.17 Å away) moves about 0.1 Å inwards.", "At a charge of −4 at least one starting structure didn't settle, or rearranged the whole cell, and is left out. At a charge of −4 the defect has more electrons than its kind usually holds. The extra electrons may be trapped on the host's atoms beside it, and no run shows whether they would be lower if trapped far away.", "These further numbers aren't settled. Another state at a charge of −4 isn't counted, since the whole cell rearranged. If it is counted, then by r²SCAN's own states, at +2, +1, 0, −1, −2, −3 and −4, (−2/−4) lies 0.47 eV below the conduction-band bottom.", "The remaining notes are on the crystal's structure and ground state.", "The crystal's relaxation began in space group Cc with 20 atoms in the primitive cell, and ended within 0.03 Å of the higher symmetry of space group C2/c.", "Without spin–orbit coupling, a wide gap in r²SCAN of an oxide of Bi is typically within about 10% of the measured edge of absorption."]}, "run_times": {"this_property": ["Our DFT code, r²SCAN single point (20 atoms, 32 k-points): 11 s on 4 vCPUs (AMD EPYC).", "Our DFT code, r²SCAN single point (20 atoms, 192 k-points): 18 s on 16 vCPUs (AMD EPYC).", "Our DFT code, HSE06 single point with band energies (20 atoms, 24 k-points, bands at 1 k-point): 76 s on 16 vCPUs (AMD EPYC).", "Our DFT code, r²SCAN single point with band energies (20 atoms, 64 k-points, bands at 4 k-points): 17 s on 4 vCPUs (AMD EPYC).", "Our DFT code, r²SCAN DFPT Γ-point phonons, permittivity and Born charges with their ground state (20 atoms, 32 k-points, further k-points of its own for the field's response): 2.5 min on 4 vCPUs (AMD EPYC 9R45).", "Our DFT code, r²SCAN DFPT Γ-point phonons with their ground state (20 atoms, 147 k-points): 7 s on one H100 GPU.", "pydefect, finite-size charge corrections, 25 runs: 2 to 3 s each on 4 vCPUs, summing to 55 s.", "Its runs, timed or not, include those on the perfect crystal, and any on an element, but not those behind its hull of competing phases."]}}